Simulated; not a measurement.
{"formula": "CuAuSi", "space_group": "Fmmm", "property": "Mössbauer parameters", "of": {"nucleus": "197Au"}, "method": {"name": "r²SCAN", "program": "dft", "known_error": "Those of linear gold(I) were 11 to 38% too small, and those of square-planar gold(III) up to 1.9 mm/s off, most of all where the measured one is near zero."}, "notes": ["Spin–orbit coupling is left out, which can move the gradients at and beside Au. In our tests it moved some heavy elements' by next to nothing, and Bi's in Bi₂Se₃ by over half."], "values": {"sites": {"Au": {"isomer_shift_mm_per_s": null, "quadrupole_splitting_mm_per_s": 2.87, "Vzz_1e21_V_per_m2": 27.0, "asymmetry": 0.17, "Vzz_axis": "along b"}}}, "structure": {"cell": {"a": 4.69, "b": 6.826, "c": 11.856}, "sites": [["Cu", "8e", 0.25, 0.25, 0], ["Au", "8i", 0, 0, 0.1776], ["Si", "8i", 0, 0, 0.3917]], "relaxed_in": "r²SCAN", "starting_structure": "a calculated one from the Alexandria database"}, "ground_state": {"method": "r²SCAN", "program": "dft", "energy_above_hull_meV_per_atom": 36, "magnetic_order": "none"}, "notes_on_the_results": {"notes": ["The parameters are for atoms at rest. Velocities are for the γ ray of 77.3 keV. The splitting has the sign of eQVzz, for the ground level's tabulated quadrupole moment Q of +547 mb (Stone, IAEA, INDC(NDS)-0833, 2021).", "At Au the isomer shift comes out as +2.23 mm/s.", "By Löwdin's projections in the DFT code, Au's d orbitals hold 9.63 electrons, and dxy + dx²−y² − (dxz + dyz)/2 − dz² is −0.17, with z along the axis of Vzz. These counts move charge from anions to cations, so they compare only between sites with like neighbours, and to about 0.03 electron. A positive imbalance makes Vzz more positive, but uneven p orbitals, which aren't counted, often outweigh it.", "The isomer shift is against a source in Pt, from the density at the nucleus by a straight line that is fitted to the measured shifts of 12 sites. It misses those by nearly a fifth of their range, so the shift isn't given as a value."]}, "run_times": {"this_property": ["r²SCAN single point with electric field gradients (6 atoms, 4,116 k-points): 55 s on 4 vCPUs (Intel Xeon).", "r²SCAN single point with electric field gradients on a coarser k-mesh as a check (6 atoms, 2,025 k-points): 18 s on 4 vCPUs (Intel Xeon).", "r²SCAN single point (6 atoms, 1,008 k-points): 21 s on 4 vCPUs (AMD EPYC).", "Together these used 6.3 vCPU-minutes."]}}